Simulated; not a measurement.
{"formula": "C12H10ClF3O3", "space_group": "P-1", "property": "spin–orbit splittings at the band edges", "method": {"name": "r²SCAN with spin–orbit coupling", "program": "dft", "known_error": "In our tests on 11 semiconductors with no atom heavier than tellurium, r²SCAN's split-off energies were typically 5% under the measured ones (in Carrier and Wei, arXiv:cond-mat/0403409), while its gaps are usually too narrow, and its spin splittings have had only one test against measurement (Sakano et al., arXiv:1205.3005)."}, "notes": ["The bands, and so the gap, were made self-consistent with spin–orbit coupling, with no atom moved.", "The crystal has an inversion, which with time reversal keeps every level twofold, so no band's spins are split.", "Coordinates of k are in the reciprocal axes of the conventional cell.", "The remaining notes are on the crystal's structure and ground state.", "In a crystal of molecules, the gap in r²SCAN+rVV10 was typically 35 to 45% narrower than by G₀W₀ in our tests."], "values": {"r²SCAN_gap_without_the_coupling_eV": 3.07, "r²SCAN_gap_with_the_coupling_eV": 3.07, "valence_top_at": "near k = (0.5, −0.33, 0.17)", "conduction_bottom_at": "zone-boundary point k = (0.5, 0.5, 0.5)", "valence_spin_splitting_meV": 0, "valence_spin_splitting_coefficient_α_eV_Å": 0, "conduction_spin_splitting_meV": 0, "conduction_spin_splitting_coefficient_α_eV_Å": 0}, "structure": {"cell": {"a": 8.101, "b": 8.63, "c": 9.579, "alpha": 76.29, "beta": 67.58, "gamma": 81.46}, "sites": [["C", "2i", 0.1034, 0.189, 0.0782], ["C", "2i", 0.146, 0.3354, 0.2546], ["C", "2i", 0.1512, 0.1971, 0.2127], ["C", "2i", 0.1627, 0.2531, 0.5198], ["C", "2i", 0.1848, 0.3646, 0.3819], ["C", "2i", 0.1958, 0.2931, 0.6375], ["C", "2i", 0.2382, 0.5156, 0.3695], ["C", "2i", 0.2527, 0.4426, 0.6232], ["C", "2i", 0.2733, 0.5561, 0.4881], ["C", "2i", 0.3527, 0.7513, 0.5842], ["C", "2i", 0.394, 0.7713, 0.9879], ["C", "2i", 0.4094, 0.6453, 0.1198], ["H", "2i", 0.11, 0.4406, 0.1813], ["H", "2i", 0.1139, 0.138, 0.5358], ["H", "2i", 0.177, 0.2064, 0.7435], ["H", "2i", 0.2308, 0.7424, 0.6866], ["H", "2i", 0.2823, 0.4686, 0.716], ["H", "2i", 0.2554, 0.8111, 1.0045], ["H", "2i", 0.4665, 0.8728, -0.0226], ["H", "2i", 0.3877, 0.8751, 0.5422], ["H", "2i", 0.4613, 0.6768, 0.6123], ["H", "2i", 0.4577, 0.7236, 0.8827], ["O", "2i", 0.2482, 0.6315, 0.2393], ["O", "2i", 0.324, 0.7057, 0.4616], ["O", "2i", 0.4578, 0.4357, 0.8747], ["Cl", "2i", 0.2192, 0.0109, 0.2945], ["F", "2i", 0.0426, 0.3306, 0.0159], ["F", "2i", 0.0257, 0.9141, 0.8802], ["F", "2i", 0.2444, 0.1357, 0.9656]], "relaxed_in": "r²SCAN+rVV10", "starting_structure": "a measured one from the Crystallography Open Database"}, "ground_state": {"method": "r²SCAN+rVV10", "program": "dft", "energy_above_hull_meV_per_atom": 296, "magnetic_order": "none"}, "notes_on_the_results": {"notes": ["Without the coupling, neither edge is a threefold level that lies clear of the other bands, so no split-off energy is given.", "The remaining notes are on the crystal's structure and ground state.", "Its volume ends 10% smaller than in the measured structure from which it began. The calculation leaves out thermal and zero-point expansion."]}, "run_times": {"this_property": ["r²SCAN single point, 2 runs (58 atoms): 10 s (18 k-points) and 14 s (80 k-points) on 16 vCPUs (AMD EPYC).", "r²SCAN single point with band energies, 2 runs (58 atoms, 18 k-points): 20 s (bands at 53 k-points) and 24 s (bands at 98 k-points) on 16 vCPUs (AMD EPYC).", "r²SCAN+SOC single point with band energies (58 atoms, 18 k-points, with a search for the band edges over many further k-points): 25 s on 16 vCPUs (AMD EPYC).", "Together these used 25 vCPU-minutes."]}}